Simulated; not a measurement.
{"formula": "Bi0.467As1.533Te3", "space_group": "R-3m", "property": "random alloy", "of": {"alloy": "(Bi1-xAsx)2Te3", "x": 0.767}, "method": {"name": "r²SCAN+rVV10 on a special quasirandom cell of 75 atoms, at 0 K and without the entropy of mixing; the gap is HSE06's without spin–orbit coupling, self-consistent on one k-point, plus what a dense mesh adds in the end members, and with degenerate band edges averaged", "program": "The DFT code, and icet 4.0 for the arrangement", "known_error": "In our tests on 56 compounds of Tl, Pb or Bi, HSE06 without spin–orbit coupling missed the measured gap by 0.5 eV on average, and was usually too wide; in 15 alloys, mostly of tetrahedral semiconductors, its bowing was 0.2 eV off on average."}, "notes": ["A point with no name holds a band edge of an end member, and in the alloy may lie on a valley's slope.", "The distances are means over each shared site's 6 nearest atoms.", "The formation energy is relative to grey As, rhombohedral Bi and trigonal Te.", "Our list of phases has no other structure of this formula, so none was compared.", "Coordinates of k are in the reciprocal axes of the conventional cell."], "caution": "Some of these results are doubtful; see the notes after them.", "values": {"band_gap_eV": 0.84, "band_gap_with_spin_orbit_eV": null, "gap_type": null, "valence_top_at": "Γ", "conduction_bottom_at": "near k = (0, 0.1, 1.18)", "least_direct_gap_eV": 0.86, "gaps_to_the_conduction_edge_at_other_points_eV": {"zone-boundary point k = (0.5, 0, 0.5)": 0.98, "near k = (0.13, 0.13, 0)": 1.0, "zone-boundary point k = (0, 0.5, 1)": 1.21}, "bowing_at_this_x_eV": -0.35, "end_members_gaps_in_this_structure_eV": {"Bi2Te3": 0.86, "As2Te3": 0.52}, "mixing_energy_meV_per_atom": 10.4, "interaction_parameter_eV_per_shared_site": 0.145, "formation_energy_eV_per_atom": -0.045, "density_g_per_cm3": 6.46, "volume_Å3_per_atom": 30.59, "volume_above_vegards_law_percent": 2.5, "mean_nearest_neighbour_distances_Å": {"Bi–Te": 3.13, "As–Te": 2.96}}, "structure": {"cell": {"a": 4.147, "c": 30.8}, "sites": [[{"Bi": 0.233, "As": 0.767}, "6c", 0, 0, 0.397], ["Te", "3a", 0, 0, 0], ["Te", "6c", 0, 0, 0.2171]], "relaxed_in": "r²SCAN+rVV10", "starting_structure": "one between the relaxed Bi2Te3 and As2Te3, both begun in the structure of Bi2Te3, which is a measured one from the Crystallography Open Database"}, "ground_state": {"method": "r²SCAN+rVV10", "program": "dft", "energy_above_hull_meV_per_atom": 23}, "notes_on_the_results": {"notes": ["The direct and indirect gaps are too close to tell which is the smaller.", "The gap with spin–orbit coupling has no value, since the coupling was calculated in r²SCAN+rVV10, whose gap is too small here, beside the coupling's strength in these elements, for its change to be carried over safely to HSE06.", "The bowing is of the gap from Γ to near k = (0, 0.1, 1.18), which is 1.06 eV in Bi2Te3 and 0.69 in As2Te3.", "Among measured and predicted phases the hull is of As2Te3 (C2/m) and another form of Bi2Te3 (R-3m), and lies 13 meV per atom below the end members in this structure, from which the mixing energy is taken.", "The structure is the supercell's average, in Bi2Te3's symmetry, and the atoms lie up to 0.52 Å from its sites. A learned potential took the relaxation's first steps, and DFT finished it."]}, "run_times": {"this_property": ["r²SCAN+rVV10 single point, 7 runs (5 atoms): from 10 s (100 k-points) to 25 s (100 k-points, spin-polarised) on 4 vCPUs, summing to 2.1 min.", "r²SCAN+rVV10 relaxation, 7 runs (5 atoms): from 28 s (64 k-points, 5 steps) to 67 s (121 k-points, 10 steps) on 4 vCPUs, summing to 5.2 min.", "r²SCAN+rVV10 relaxation, 3 runs: from 18 s (5 atoms, 338 k-points, 6 steps) to 54 min (75 atoms, 2×2×2 k-mesh, 14 steps) on 16 vCPUs (Intel Xeon), summing to 55 min.", "r²SCAN+rVV10 single point with band energies, 8 runs (5 atoms): from 8 s (144 k-points, bands at 23 k-points) to 20 s (144 k-points, bands at 94 k-points) on 4 vCPUs, summing to 2.0 min.", "r²SCAN+rVV10 single point with band energies (75 atoms, 1 k-point, bands at 16 k-points): 15 min on 16 vCPUs (Intel Xeon).", "r²SCAN+rVV10+SOC single point with band energies, 3 runs (5 atoms): from 28 s (100 k-points, bands at 6 k-points) to 45 s (15 k-points, bands at 8 k-points) on 4 vCPUs (Intel Xeon), summing to 1.8 min.", "r²SCAN+rVV10+SOC single point with band energies, 2 runs: 66 s (5 atoms, 100 k-points, with a search for the band edges) and 2.4 h (75 atoms, 1 k-point, bands at 2 k-points) on 16 vCPUs (Intel Xeon).", "The learned potential PET-MAD, first guess at the structure, which DFT may not use (5 atoms): 10 s on 4 vCPUs (Intel Xeon).", "The learned potential PET-MAD, relaxations of the shaken end members, with the choice of their supercell (75 atoms): 31 s on 4 vCPUs (Intel Xeon).", "HSE06 single point with band energies, 4 runs (5 atoms, bands at 8 k-points): from 76 s (100 k-points) to 2.0 min (15 k-points) on 16 vCPUs (Intel Xeon), summing to 6.2 min.", "icet and the learned potential PET-MAD, search for a special quasirandom structure, and its relaxation to start DFT from (75 atoms): 54 s on 4 vCPUs (Intel Xeon).", "HSE06 single point with unfolded bands (75 atoms, 1 k-point, bands at 5 k-points): 30 min on 32 vCPUs (AMD EPYC).", "HSE06 single point with unfolded bands (75 atoms, 1 k-point, bands at 1 k-point): 10 min on 60 vCPUs (Intel Xeon).", "Together these used 86 vCPU-hours.", "Of these, the runs added for a random alloy's supercell used 85 vCPU-hours.", "Its runs, timed or not, include those on its pure end members."]}}